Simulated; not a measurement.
{"formula": "Mg3CrN4", "space_group": "Pmn2_1", "property": "relaxed structure and formation energy", "method": {"name": "r²SCAN", "program": "dft", "known_error": "On compounds other than oxides and halides in our tests, it missed measured formation enthalpies by 0.06 eV per atom and volumes by 1.6% on average. Its competing phases and elements may have used any of our builds. Put on one zero, their energies agreed within 0.13 meV per atom in nine of ten, but about one magnetic run in fifty ended in another state."}, "notes": ["A learned potential took the relaxation's first steps, and DFT finished it. No distortion of lower symmetry was looked for, except any that an order of spins or orbitals brings, so the crystal may be unstable against one.", "The hull is built from a list of measured and predicted phases of these elements, in the same method. Most of those were relaxed by a learned potential and then loosely by DFT, which in a few left the potential's cell as it was.", "In our tests the cohesive energies of 22 transition metals missed by 0.4 eV per atom on average, and a compound carries its elements' errors in proportion.", "A label such as Mg1 counts that element's sites, in the structure's order.", "The formation energy is relative to hcp Mg, antiferromagnetic bcc Cr and N₂ molecules.", "Our list of phases has no other structure of this formula, so none was compared.", "The gap in r²SCAN is typically 20 to 30% too narrow, by our tests."], "structure": {"cell": {"a": 6.556, "b": 5.678, "c": 5.147}, "sites": [["Mg", "2a", 0, 0.1525, 0], ["Mg", "4b", 0.247, 0.3282, 0.4983], ["Cr", "2a", 0, 0.8259, 0.4885], ["N", "2a", 0, 0.1176, 0.5916], ["N", "2a", 0, 0.8214, 0.1561], ["N", "4b", 0.2215, 0.6821, 0.5934]], "relaxed_in": "r²SCAN", "before_relaxation": {"source": "a calculated one from the Alexandria database", "space_group": "Pmn2_1", "cell": {"a": 6.605, "b": 5.724, "c": 5.21}, "sites": [["Mg", "2a", 0, 0.1527, 0], ["Mg", "4b", 0.2474, 0.3282, 0.4984], ["Cr", "2a", 0, 0.826, 0.4899], ["N", "2a", 0, 0.1183, 0.5934], ["N", "2a", 0, 0.8219, 0.1574], ["N", "4b", 0.2221, 0.6817, 0.5949]]}}, "values": {"formation_energy_eV_per_atom": -0.878, "energy_above_hull_meV_per_atom": 0, "cohesive_energy_eV_per_atom": 4.35, "band_gap_eV": 2.03, "gap_is_direct": false, "least_direct_gap_eV": 2.17, "density_g_per_cm3": 3.14, "volume_Å3_per_atom": 11.98, "magnetic_order": "none", "dimensions_of_bonding": 3, "is_polar": true, "nearest_neighbours_Å": {"Cr–N": 1.71, "Mg–N": 2.03}, "neighbours": {"Mg1": "4 N (1 at 2.04 and 3 at 2.11 Å) [MgN₄ tetrahedron, angles 106 to 120°]", "Mg2": "4 N (1 at 2.03, 2 at 2.07 and 1 at 2.10 Å) [MgN₄ tetrahedron, angles 106 to 116°]", "Cr": "4 N (1 at 1.71, 1 at 1.74 and 2 at 1.75 Å) [CrN₄ tetrahedron]", "N1": "1 Cr at 1.74 Å and 3 Mg (2 at 2.07 and 1 at 2.11 Å)", "N2": "1 Cr at 1.71 Å and 3 Mg (2 at 2.03 and 1 at 2.04 Å)", "N3": "1 Cr at 1.75 Å and 3 Mg (1 at 2.07, 1 at 2.10 and 1 at 2.11 Å)"}, "shortest_distances_of_other_pairs_Å": {"Mg–Cr": 3.12, "Mg–Mg": 3.19}, "lowest_mixture_of_other_formulas": [{"formula": "Mg2CrN3", "space_group": "Cmc2_1", "share_of_atoms": 0.75, "formation_energy_eV_per_atom": -0.85, "structure_is_from": "the Materials Project"}, {"formula": "Mg3N2", "space_group": "Ia-3", "share_of_atoms": 0.208, "formation_energy_eV_per_atom": -0.922, "structure_is_from": "the Materials Project"}, {"formula": "N2", "space_group": "Pa-3", "share_of_atoms": 0.042, "formation_energy_eV_per_atom": -0.016, "structure_is_from": "the Materials Project"}], "energy_above_that_mixture_meV_per_atom": -48}, "notes_on_the_results": {"notes": ["Through its 4 N, each Mg shares corners with 8 Mg (Mg–N–Mg 99 to 109°) and 4 Cr. Through its 4 N, Cr shares corners with 12 Mg.", "The relaxed crystal is itself among the listed phases, one from Alexandria.", "No moments survive from a start with parallel spins.", "The band gap is indirect, from the zone-boundary point k = (0, 0.5, 0) to the zone-boundary point k = (0.5, 0.5, 0.5). The least direct gap lies at the zone-boundary point k = (0.5, 0, 0.5). Here k is in the reciprocal axes of the conventional cell."]}, "run_times": {"relaxation_and_ground_state": ["The learned potential PET-OMat, first guess at the structure, which DFT may not use (16 atoms): 11 s on 4 vCPUs (AMD EPYC).", "r²SCAN single point, 2 runs (16 atoms): 22 s (48 k-points, spin-polarised) and 27 s (200 k-points) on 4 vCPUs (AMD EPYC).", "r²SCAN relaxation (16 atoms, 48 k-points, 5 steps): 16 s on 4 vCPUs (AMD EPYC).", "r²SCAN single point with band energies, 2 runs (16 atoms, 48 k-points): 14 s (bands at 12 k-points) and 24 s (bands at 65 k-points) on 4 vCPUs (AMD EPYC).", "Together these used 7.6 vCPU-minutes."]}}